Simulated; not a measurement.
{"formula": "SnGeTe2", "space_group": "R-3m", "property": "shifts of the vibrations at Γ with pressure", "method": {"name": "harmonic modes at Γ, from force constants by displacements in r²SCAN+rVV10, in cells with 1% less and more volume, with the shape and atoms relaxed", "program": "The DFT code, with our own scripts for the modes and their slopes", "known_error": "In our tests on 14 insulators without moments, half of 62 measured slopes, all under 10 cm⁻¹ per GPa, were met within 0.4, and nine in ten within 1.1."}, "notes": ["A Grüneisen parameter is −d ln ν/d ln V, and a slope is that times the frequency over the bulk modulus, both at zero pressure and 0 K.", "A line whose frequency is imaginary or zero is given no shift.", "In our tests, two codes' Grüneisen parameters differed by up to 0.15 for lines above 170 cm⁻¹, and mostly by up to 0.4 for those from 90 to 150, and none under 90 was compared. For a line near 90 cm⁻¹ that pressure softens fast, they were −5.9 and −4.4.", "Polar modes are taken at their transverse frequencies.", "A negative frequency is an imaginary one.", "The values leave out spin–orbit coupling.", "The remaining notes are on the crystal's structure and ground state.", "With spin–orbit coupling a gap in r²SCAN+rVV10 is usually too narrow, so it needn't be nearer the real one than the gap without."], "caution": "Some of these results are doubtful; see the notes after them.", "structure": {"cell": {"a": 4.337, "c": 21.304}, "sites": [["Sn", "3a", 0, 0, 0], ["Ge", "3b", 0, 0, 0.5], ["Te", "6c", 0, 0, 0.2443]], "relaxed_in": "r²SCAN+rVV10", "starting_structure": "a calculated one from the Alexandria database"}, "values": {"highest_mode_slope_cm-1_per_GPa": null, "highest_mode_gruneisen_parameter": null, "least_gruneisen_parameter_of_modes_from_50_cm-1": null, "modes": [{"frequency_cm-1": -81, "symmetry": "Eu", "allowed_in": "infrared", "gruneisen_parameter": null, "slope_cm-1_per_GPa": null, "kinetic_energy_and_motion": "Ge 42%, Te 40%, Sn 18%"}, {"frequency_cm-1": -73, "symmetry": "A2u", "allowed_in": "infrared", "gruneisen_parameter": null, "slope_cm-1_per_GPa": null, "kinetic_energy_and_motion": "Te 43%, Sn 31%, Ge 27%"}, {"frequency_cm-1": 85, "symmetry": "Eu", "allowed_in": "infrared", "gruneisen_parameter": null, "slope_cm-1_per_GPa": null, "kinetic_energy_and_motion": "Sn 56%, Ge 42%"}, {"frequency_cm-1": 105, "symmetry": "Eg", "allowed_in": "Raman", "gruneisen_parameter": null, "slope_cm-1_per_GPa": null, "kinetic_energy_and_motion": "Te 100%"}, {"frequency_cm-1": 114, "symmetry": "A1g", "allowed_in": "Raman", "gruneisen_parameter": null, "slope_cm-1_per_GPa": null, "kinetic_energy_and_motion": "Te 100%"}, {"frequency_cm-1": 143, "symmetry": "A2u", "allowed_in": "infrared", "gruneisen_parameter": null, "slope_cm-1_per_GPa": null, "kinetic_energy_and_motion": "Ge 57%, Sn 43%"}], "bulk_modulus_GPa": 50, "percent_change_of_axes_for_1_percent_of_volume": {"a": 0.34, "c": 0.32}}, "ground_state": {"method": "r²SCAN+rVV10", "program": "dft", "energy_above_hull_meV_per_atom": 36, "magnetic_order": "none"}, "notes_on_the_results": {"notes": ["An imaginary frequency means that in r²SCAN+rVV10 the crystal would distort along that vibration. Moving the atoms along the vibration at 81i cm⁻¹ would lower the space group to Cm or C2, or further, depending on how its components are combined.", "No shift counts as a value, since the structure is unstable as calculated.", "Its harmonic spectrum, by frozen waves, has a mode of 72i cm⁻¹ at Γ, so the crystal may distort at 0 K, and all of this is for the undistorted structure.", "The remaining notes are on the crystal's structure and ground state.", "In r²SCAN+rVV10, a gap as narrow as this crystal's is often half the real one, or less."]}, "run_times": {"this_property": ["r²SCAN+rVV10 relaxation in a fixed cell, 5 runs (4 atoms, 392 k-points): from 8 s (1 step) to 11 s (2 steps) on 4 vCPUs (AMD EPYC), summing to 46 s.", "r²SCAN+rVV10 finite-difference Γ-point phonons with their ground state, 3 runs (4 atoms, 392 k-points): 18 to 25 s each on 16 vCPUs, summing to 61 s.", "Together these used 19 vCPU-minutes."]}}